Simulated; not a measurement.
{"formula": "Pt3Ag4", "space_group": "C2/m", "property": "relaxed structure and formation energy", "method": {"name": "r²SCAN", "program": "our DFT code", "known_error": "On alloys and other crystals with few anions or none in our tests, it missed measured formation enthalpies by 0.05 eV per atom and volumes by 1.5% on average. Its competing phases and elements may have used any of our builds. Put on one zero, their energies agreed within 0.13 meV per atom in nine of ten, but about one magnetic run in fifty ended in another state."}, "notes": ["A learned potential took the relaxation's first steps, and DFT finished it. No distortion of lower symmetry was looked for, except any that an order of spins or orbitals brings, so the crystal may be unstable against one.", "The values with spin–orbit coupling rest on a further run, with no atom moved. All the others leave it out. In our tests on six compounds, our DFT code and VASP differed by 0.01 eV per atom on average in the coupling's effect on the formation energy.", "The hull is built from a list of measured and predicted phases of these elements, in the same method. Most of those were relaxed by a learned potential and then loosely by DFT, which in a few left the potential's cell as it was.", "In our tests the cohesive energies of 22 transition metals missed by 0.4 eV per atom on average, and a compound carries its elements' errors in proportion.", "The states at the Fermi level are averaged over about 0.1 eV.", "A label such as Pt1 counts that element's sites, in the structure's order.", "The formation energy is relative to fcc Pt and fcc Ag.", "Our list of phases has no other structure of this formula, so none was compared."], "structure": {"cell": {"a": 12.488, "b": 2.805, "c": 6.96, "beta": 110.84}, "sites": [["Pt", "2a", 0, 0, 0], ["Pt", "4i", 0.4306, 0, 0.2715], ["Ag", "4i", 0.1403, 0, 0.4386], ["Ag", "4i", 0.2845, 0, 0.8519]], "relaxed_in": "r²SCAN", "before_relaxation": {"source": "a calculated one from the Alexandria database", "space_group": "C2/m", "cell": {"a": 12.696, "b": 2.824, "c": 7.013, "beta": 111.16}, "sites": [["Pt", "2a", 0, 0, 0], ["Pt", "4i", 0.4314, 0, 0.273], ["Ag", "4i", 0.1404, 0, 0.4378], ["Ag", "4i", 0.2844, 0, 0.8527]]}}, "values": {"formation_energy_eV_per_atom": -0.041, "energy_above_hull_meV_per_atom": 30, "cohesive_energy_eV_per_atom": 4.12, "band_gap_eV": 0.0, "states_at_fermi_level_per_eV_per_atom": 0.41, "unenhanced_sommerfeld_coefficient_mJ_per_K2_per_mol_of_atoms": 0.97, "density_g_per_cm3": 14.82, "volume_Å3_per_atom": 16.28, "magnetic_order": "none", "formation_energy_with_spin_orbit_eV_per_atom": -0.028, "band_gap_with_spin_orbit_eV": 0.0, "states_at_fermi_level_with_spin_orbit_per_eV_per_atom": 0.41, "dimensions_of_bonding": 3, "is_polar": false, "nearest_neighbours_Å": {"Pt–Pt": 2.73, "Ag–Ag": 2.8}, "neighbours": {"Pt1": "6 Pt (4 at 2.73 and 2 at 2.81 Å) and 6 Ag (4 at 2.88 and 2 at 2.93 Å) [cuboctahedron]", "Pt2": "5 Pt (2 at 2.73, 2 at 2.81 and 1 at 3.03 Å) and 7 Ag at 2.83 to 2.88 Å [cuboctahedron]", "Ag1": "7 Ag at 2.80 to 2.92 Å and 5 Pt (2 at 2.83, 2 at 2.85 and 1 at 2.93 Å) [cuboctahedron]", "Ag2": "7 Ag at 2.80 to 2.88 Å and 5 Pt (1 at 2.84 and 4 at 2.88 Å) [cuboctahedron]"}, "lowest_mixture_of_other_formulas": [{"formula": "PtAg", "space_group": "R-3m", "share_of_atoms": 0.571, "formation_energy_eV_per_atom": -0.082, "structure_is_from": "the Materials Project"}, {"formula": "PtAg2", "space_group": "P-3m1", "share_of_atoms": 0.429, "formation_energy_eV_per_atom": -0.057, "structure_is_from": "Alexandria"}], "energy_above_that_mixture_meV_per_atom": 30}, "notes_on_the_results": {"notes": ["The relaxed crystal is itself among the listed phases, one from Alexandria.", "No lower state came from starting with parallel spins."]}, "run_times": {"relaxation_and_ground_state": ["The learned potential PET-MAD, first guess at the structure, which DFT may not use (7 atoms): 15 s on 4 vCPUs (AMD EPYC).", "Our DFT code, r²SCAN single point, 5 runs (7 atoms): from 9 s (96 k-points, spin-polarised) to 18 s (875 k-points) on 4 vCPUs, summing to 61 s.", "Our DFT code, r²SCAN relaxation, 2 runs (7 atoms): 42 s (405 k-points, 6 steps) and 72 s (875 k-points, 5 steps) on 4 vCPUs (Intel Xeon).", "Our DFT code, r²SCAN single point with band energies (7 atoms, 450 k-points, bands at 514 k-points): 40 s on 4 vCPUs (Intel Xeon Platinum 8259CL).", "Our DFT code, r²SCAN single point with density of states (7 atoms, 200 k-points, 1,600-point k-mesh for the density of states): 33 s on 4 vCPUs (Intel Xeon Platinum 8488C).", "Our DFT code, r²SCAN+SOC single point with density of states (7 atoms, 200 k-points, 1,600-point k-mesh for the density of states): 39 s on 16 vCPUs (AMD EPYC).", "Together these used 28 vCPU-minutes."]}}